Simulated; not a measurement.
{"formula": "TlBiCoCl6", "space_group": "P312", "property": "effective masses", "method": {"name": "r²SCAN+U+rVV10 without spin–orbit coupling or phonons, as the bare bands' conductivity masses, averaged over each edge's carriers at 300 K", "program": "The DFT code and BoltzTraP2 26.3.1"}, "notes": ["A carrier's mass is the harmonic mean over directions.", "The distance to the next band is the least at one k-point, among the states within 0.1 eV of the edge.", "A density-of-states mass is that of one band with both spins which would hold as many carriers.", "Spin–orbit coupling on its heavy atoms can change the masses markedly.", "The moments are held in their order, which a real crystal may have lost at 300 K. Another order, even of nearly the same energy, can halve or double a heavy mass.", "These masses can depend strongly on the U, and with the same U two codes differed by a quarter in one of our tests. Real carriers in such a crystal may hop as small polarons, which are left out.", "Coordinates of k are in the reciprocal axes of the conventional cell.", "The remaining notes are on the crystal's structure and ground state.", "In our tests on five chlorides and bromides, the gap in r²SCAN with a U was up to 1.5 eV too narrow.", "With spin–orbit coupling a gap in r²SCAN+U+rVV10 is usually too narrow, so it needn't be nearer the real one than the gap without.", "r²SCAN+U+rVV10 can choose the wrong magnetic order, or give one to a crystal that really has none."], "caution": "Some of these results are doubtful; see the notes after them.", "structure": {"cell": {"a": 6.744, "c": 6.77}, "sites": [["Tl", "1a", 0, 0, 0], ["Bi", "1d", "1/3", "2/3", 0.5], ["Co", "1f", "2/3", "1/3", 0.5], ["Cl", "6l", 0.3811, 0.0285, 0.2858]], "relaxed_in": "r²SCAN+U+rVV10 (U = 2.3 eV on Co)", "starting_structure": "a calculated one from the Alexandria database"}, "values": {"electron_mass_mₑ": 24, "electron_masses_by_direction_mₑ": {"in the ab plane": 20, "along c": 37}, "electron_density_of_states_mass_mₑ": 11, "effective_density_of_conduction_states_at_300_K_per_cm3": 9.6e+20, "conduction_bottom_at": "near k = (0.33, 0.33, 0.08)", "distance_to_the_next_conduction_band_of_its_spin_eV": 0.48, "distance_to_the_conduction_bottom_of_the_other_spin_eV": 0.88, "hole_mass_mₑ": 1.0, "hole_masses_by_direction_mₑ": {"in the ab plane": 1.4, "along c": 0.65}, "hole_density_of_states_mass_mₑ": 1.0, "effective_density_of_valence_states_at_300_K_per_cm3": 2.5e+19, "valence_top_at": "near k = (0.33, 0.33, 0.2)", "distance_to_the_next_valence_band_of_its_spin_eV": 0.51, "distance_to_the_valence_top_of_the_other_spin_eV": 0.19}, "ground_state": {"method": "r²SCAN+U+rVV10", "program": "dft", "energy_above_hull_meV_per_atom": 48, "magnetic_order": "ferromagnetic", "kind_of_order_is_decided_in_this_method": false}, "notes_on_the_results": {"notes": ["The remaining notes are on the crystal's structure and ground state.", "The magnetic order is undecided, since the lowest states are too close to rank with confidence.", "The gap depends on the order: in r²SCAN+U+rVV10 and on the same k-points, another state, with opposed spins and no net moment, has a gap that is 0.09 eV wider."], "on_the_method": {"known_error": "We have no test on magnets or on bands as narrow as its electrons', whose masses depend strongly on the functional and the U, and whose real carriers often hop as small polarons."}}, "run_times": {"this_property": ["r²SCAN+U+rVV10 single point with band energies, 5 runs (9 atoms, 192 k-points, spin-polarised): from 27 s (bands at 97 k-points) to 63 s (bands at 320 k-points) on 16 vCPUs (Intel Xeon), summing to 3.7 min.", "BoltzTraP2, band interpolation and Boltzmann transport (9 atoms, 4 bands, 244 irreducible k-points): 4 s on 4 vCPUs (AMD EPYC).", "Together these used 59 vCPU-minutes."]}}